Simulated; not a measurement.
{"formula": "KTl2MnBr6", "space_group": "P-1", "property": "magnetic ground state among collinear orders", "method": {"name": "r²SCAN+U+rVV10 (U = 1.7 eV on Mn)", "program": "dft", "known_error": "On oxides and halides with a U in our tests, it told rightly whether a magnet has a net moment or is an antiferromagnet in 158 of 184, missed measured ordered moments by 0.3 μB on average, and gave an order to 10 of 11 that really have none. Its competing phases and elements may have used any of our builds. Put on one zero, their energies agreed within 0.13 meV per atom in nine of ten, but about one magnetic run in fifty ended in another state."}, "notes": ["The moments are spins alone, and a site's is that within a sphere whose radius is about 0.4 of its atom's shortest bond.", "A label such as Br3 counts that element's sites, in the structure's order.", "The values with spin–orbit coupling rest on a further run, with no atom moved and the spins started along c. All the others leave it out.", "In our tests on five chlorides and bromides, the gap in r²SCAN with a U was up to 1.5 eV too narrow."], "caution": "Some of these results are doubtful; see the notes after them.", "structure": {"cell": {"a": 7.055, "b": 7.165, "c": 8.434, "alpha": 94.23, "beta": 119.22, "gamma": 112.46}, "sites": [["K", "1a", 0, 0, 0], ["Tl", "2i", 0.5044, 0.2803, 0.7483], ["Mn", "1g", 0, 0.5, 0.5], ["Br", "2i", 0.1074, 0.3689, 0.8221], ["Br", "2i", 0.0341, 0.8236, 0.6634], ["Br", "2i", 0.4507, 0.7025, 0.6314]], "relaxed_in": "r²SCAN+U+rVV10 (U = 1.7 eV on Mn)", "starting_structure": "a calculated one from the Alexandria database"}, "values": {"magnetic_order": "ferromagnetic", "kind_of_order_is_decided_in_this_method": false, "net_moment_μB_per_formula_unit": 4.0, "magnetisation_T": 0.14, "site_moments_μB": {"Mn": 4.01, "Br3": -0.06, "Br2": -0.07}, "with_spin_orbit": {"sizes_of_spin_moments_μB": {"Mn": 4.01}, "net_spin_moment_μB_per_formula_unit": 4.01}, "without_it_on_the_same_k_points": {"sizes_of_spin_moments_μB": {"Mn": 4.01}, "net_spin_moment_μB_per_formula_unit": 4.0}, "list_of_orders": [{"order": "parallel spins", "energy_meV_per_magnetic_atom": 0}, {"order": "spins opposed in none of the Mn–Mn pairs at 7.05 Å, none at 7.17 Å and all at 7.93 Å", "energy_meV_per_magnetic_atom": 0.3}, {"order": "spins opposed in none of the Mn–Mn pairs at 7.05 Å, all at 7.17 Å and all at 7.93 Å", "energy_meV_per_magnetic_atom": 1.3}, {"order": "spins opposed in none of the Mn–Mn pairs at 7.05 Å, all at 7.17 Å and none at 7.93 Å", "energy_meV_per_magnetic_atom": 1.7}, {"order": "spins opposed in all of the Mn–Mn pairs at 7.05 Å, none at 7.17 Å and none at 7.93 Å", "energy_meV_per_magnetic_atom": 2.3}]}, "ground_state": {"method": "r²SCAN+U+rVV10", "program": "dft", "energy_above_hull_meV_per_atom": 94}, "notes_on_the_results": {"notes": ["By their coarse meshes of k-points, the list's energies can be several meV off.", "The crystal's relaxation moved far from the starting structure.", "The magnetic order is undecided, since the lowest states are too close to rank with confidence. One of them has opposed spins and no net moment, and the values are for another.", "This is the lowest state found from 13 collinear starts. The list's distances and energies, per Mn, are from rougher runs with fewer k-points, on the structure relaxed from parallel spins. With the full k-points, and relaxed only where that promised a gain, the best other state lies 0.3 meV per Mn higher. The gap depends on the order: in r²SCAN+U+rVV10 and on the same k-points, another state, with opposed spins and no net moment, has a gap that is 0.09 eV wider. In the rougher runs, an opposed order at +3.3 meV per Mn has a gap in r²SCAN+U+rVV10 that is 0.25 eV wider than parallel spins'. The list leaves out further states, from +2.4 up.", "The electrons with a U may settle in several states, and this is the lowest that a search found in this cell."]}}